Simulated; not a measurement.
{"series": "Responses to fields and strains: Hf0.5Zr0.5O2 with n Ca on cation sites and n anion vacancies, in a cell of 32 formula units, stress-free", "what_changes": "the number n", "about": "These values are gathered from the members' own records, and the series may have further members that aren't given here. A pair of members is compared in the methods that have both. The methods disagree on it if two put it in opposite orders, each by more than any stated margin, and it's otherwise too close to tell if one is within that margin. Signs are counted likewise. A percentage is null where the mean size is within the margin. Agreement between methods doesn't show that they're right.", "quantities": [{"quantity": "the polar phase's mean static permittivity", "methods_and_checks": ["DFT, for one domain at 0 K, from structures that the learned potential PET-MAD proposed. Each functional has its own relaxations. Against measurements, the static permittivity of stress-free cells in r²SCAN+rVV10 had errors of −31 to +145% (8 values) in HfO2 and its alloys and −11 to +27% (6 values) in ZrO2 and its alloys."], "members": [{"member": "n = 0 (Hf16Zr16O64)", "r²SCAN+rVV10": 22.9, "r²SCAN": 23.6, "PBEsol": 24.2, "LDA": 22.7, "HSE06": 22.7}, {"member": "n = 1 (Zr16Hf15CaO63)", "r²SCAN+rVV10": 23.0, "r²SCAN": 23.8, "PBEsol": 24.3, "LDA": 23.0, "HSE06": 22.8}, {"member": "n = 2 (Hf15Zr15Ca2O62)", "r²SCAN+rVV10": 22.8, "r²SCAN": 23.4, "PBEsol": 24.1, "LDA": 22.9, "HSE06": 22.6}, {"member": "n = 3 (Zr15Hf14Ca3O61)", "note": "In r²SCAN and HSE06 the polar cell lies 25 to 28% of the way from the pure phase to the tetragonal phase, so its piezoelectric constants can be far from an undistorted one's. Of two searches for the stress-free polar phase, before any neutral vacancy was added, the less distorted cell was kept, which lay 24% of the way to another phase or variant. The other, at 41%, was 36 meV per formula unit lower in r²SCAN+rVV10. In HSE06 the polar cell would deform if it were wholly free, so its permittivity is only that of a held cell. The polar phase's ions don't respond linearly to fields of ±1 MV/cm in r²SCAN+rVV10, so its linear values may hold only for much smaller ones.", "r²SCAN+rVV10": 28.8, "r²SCAN": 28.8, "PBEsol": 27.8}]}, {"quantity": "the polar phase's e33, in C/m²", "methods_and_checks": ["DFT, for one domain at 0 K, from structures that the learned potential PET-MAD proposed. Each functional has its own relaxations. Signs are for an axis along the polarisation, as counted from the fluorite structure. This quantity wasn't checked against measurements in HfO2 or ZrO2."], "members": [{"member": "n = 0 (Hf16Zr16O64)", "r²SCAN+rVV10": -1.52, "r²SCAN": -1.37, "PBEsol": -1.44, "LDA": -1.61, "HSE06": -1.35}, {"member": "n = 1 (Zr16Hf15CaO63)", "r²SCAN+rVV10": -1.38, "r²SCAN": -1.21, "PBEsol": -1.28, "LDA": -1.48, "HSE06": -1.16}, {"member": "n = 2 (Hf15Zr15Ca2O62)", "r²SCAN": -1.02, "PBEsol": -1.1, "LDA": -1.3, "HSE06": -0.95}, {"member": "n = 3 (Zr15Hf14Ca3O61)", "note": "In r²SCAN and HSE06 the polar cell lies 25 to 28% of the way from the pure phase to the tetragonal phase, so its piezoelectric constants can be far from an undistorted one's. Of two searches for the stress-free polar phase, before any neutral vacancy was added, the less distorted cell was kept, which lay 24% of the way to another phase or variant. The other, at 41%, was 36 meV per formula unit lower in r²SCAN+rVV10. In HSE06 the polar cell would deform if it were wholly free. The polar phase's ions don't respond linearly to fields of ±1 MV/cm in r²SCAN+rVV10, so its linear values may hold only for much smaller ones.", "r²SCAN": -0.77, "PBEsol": -0.68}]}, {"quantity": "the polar phase's d33 with its plane clamped, in pm/V", "methods_and_checks": ["DFT, for one domain at 0 K, from structures that the learned potential PET-MAD proposed. Each functional has its own relaxations. Signs are for an axis along the polarisation, as counted from the fluorite structure. This quantity wasn't checked against measurements in HfO2 or ZrO2."], "members": [{"member": "n = 0 (Hf16Zr16O64)", "r²SCAN+rVV10": -3.88, "r²SCAN": -3.48, "PBEsol": -3.82, "LDA": -4.16, "HSE06": -3.32}, {"member": "n = 1 (Zr16Hf15CaO63)", "r²SCAN+rVV10": -3.6, "r²SCAN": -3.13, "PBEsol": -3.47, "LDA": -3.85, "HSE06": -2.92}, {"member": "n = 2 (Hf15Zr15Ca2O62)", "r²SCAN": -2.72, "PBEsol": -3.07, "LDA": -3.43, "HSE06": -2.48}, {"member": "n = 3 (Zr15Hf14Ca3O61)", "note": "In r²SCAN and HSE06 the polar cell lies 25 to 28% of the way from the pure phase to the tetragonal phase, so its piezoelectric constants can be far from an undistorted one's. Of two searches for the stress-free polar phase, before any neutral vacancy was added, the less distorted cell was kept, which lay 24% of the way to another phase or variant. The other, at 41%, was 36 meV per formula unit lower in r²SCAN+rVV10. In HSE06 the polar cell would deform if it were wholly free. The polar phase's softest strain has a modulus of 36 GPa in r²SCAN+rVV10, 27 GPa in r²SCAN and 52 GPa in PBEsol, so the constants d that involve it are uncertain. The polar phase's ions don't respond linearly to fields of ±1 MV/cm in r²SCAN+rVV10, so its linear values may hold only for much smaller ones.", "r²SCAN": -2.08, "PBEsol": -1.84}]}, {"quantity": "the tetragonal phase's mean static permittivity", "methods_and_checks": ["DFT, for one domain at 0 K, from structures that the learned potential PET-MAD proposed. Each functional has its own relaxations. Against measurements, the static permittivity of stress-free cells in r²SCAN+rVV10 had errors of −31 to +145% (8 values) in HfO2 and its alloys and −11 to +27% (6 values) in ZrO2 and its alloys."], "members": [{"member": "n = 0 (Hf16Zr16O64)", "r²SCAN+rVV10": 60.2, "r²SCAN": 77.3, "PBEsol": 63.4, "LDA": 46.2, "HSE06": 62.9}, {"member": "n = 1 (Zr16Hf15CaO63)", "r²SCAN+rVV10": 56.0, "r²SCAN": 63.1, "PBEsol": 61.8, "LDA": 44.1, "HSE06": 59.1}, {"member": "n = 2 (Hf15Zr15Ca2O62)", "note": "In every method the tetragonal cell has distorted with the cell's own period, and only 40 to 53% of the Hf and Zr that could have eight bonds keep them. That can halve its permittivity.", "r²SCAN+rVV10": 32.0, "r²SCAN": 31.7, "PBEsol": 40.0, "LDA": 33.7, "HSE06": 34.1}, {"member": "n = 3 (Zr15Hf14Ca3O61)", "note": "In r²SCAN+rVV10 it's nearer to the cubic phase than to the tetragonal one. In every method the tetragonal cell has distorted with the cell's own period, and only 22 to 33% of the Hf and Zr that could have eight bonds keep them. That can halve its permittivity.", "r²SCAN+rVV10": 25.3, "r²SCAN": 26.6, "PBEsol": 26.7, "LDA": 26.0, "HSE06": 25.0}], "agreement": {"margin": 0.5, "all methods": {"on_each_member's_sign": {"agree": 4, "disagree": 0}, "on_each_pair's_order": {"agree": 6, "disagree": 0}}, "r²SCAN against r²SCAN+rVV10": {"on_each_member's_sign": {"agree": 4, "disagree": 0}, "on_each_pair's_order": {"agree": 6, "disagree": 0}, "mean_difference": 6.3, "mean_absolute_difference_as_percent_of_the_mean_size": 14.9, "mean_absolute_difference_in_changes_between_members_as_percent_of_their_mean_size": 45.1}, "PBEsol against r²SCAN+rVV10": {"on_each_member's_sign": {"agree": 4, "disagree": 0}, "on_each_pair's_order": {"agree": 6, "disagree": 0}, "mean_difference": 4.6, "mean_absolute_difference_as_percent_of_the_mean_size": 10.6, "mean_absolute_difference_in_changes_between_members_as_percent_of_their_mean_size": 17.4}, "LDA against r²SCAN+rVV10": {"on_each_member's_sign": {"agree": 4, "disagree": 0}, "on_each_pair's_order": {"agree": 6, "disagree": 0}, "mean_difference": -5.87, "mean_absolute_difference_as_percent_of_the_mean_size": 16.3, "mean_absolute_difference_in_changes_between_members_as_percent_of_their_mean_size": 46.4}, "HSE06 against r²SCAN+rVV10": {"on_each_member's_sign": {"agree": 4, "disagree": 0}, "on_each_pair's_order": {"agree": 6, "disagree": 0}, "mean_difference": 1.9, "mean_absolute_difference_as_percent_of_the_mean_size": 4.7, "mean_absolute_difference_in_changes_between_members_as_percent_of_their_mean_size": 8.4}}}, {"quantity": "the monoclinic phase's mean static permittivity", "methods_and_checks": ["DFT, for one domain at 0 K, from structures that the learned potential PET-MAD proposed. Each functional has its own relaxations. Against measurements, the static permittivity of stress-free cells in r²SCAN+rVV10 had errors of −31 to +145% (8 values) in HfO2 and its alloys and −11 to +27% (6 values) in ZrO2 and its alloys."], "members": [{"member": "n = 0 (Hf16Zr16O64)", "r²SCAN+rVV10": 18.5, "r²SCAN": 18.8, "PBEsol": 19.4, "LDA": 18.5, "HSE06": 18.1}, {"member": "n = 1 (Zr16Hf15CaO63)", "r²SCAN+rVV10": 18.3, "r²SCAN": 18.7, "PBEsol": 19.2, "LDA": 18.2, "HSE06": 18.0}, {"member": "n = 2 (Hf15Zr15Ca2O62)", "r²SCAN+rVV10": 18.0, "r²SCAN": 18.5, "PBEsol": 19.0, "LDA": 17.9, "HSE06": 17.8}, {"member": "n = 3 (Zr15Hf14Ca3O61)", "r²SCAN+rVV10": 17.8, "r²SCAN": 18.2, "PBEsol": 18.7, "LDA": 17.7, "HSE06": 17.6}], "agreement": {"margin": 0.2, "all methods": {"on_each_member's_sign": {"agree": 4, "disagree": 0}, "on_each_pair's_order": {"agree": 3, "disagree": 0, "too_close_to_tell": 3}}, "r²SCAN against r²SCAN+rVV10": {"on_each_member's_sign": {"agree": 4, "disagree": 0}, "on_each_pair's_order": {"agree": 3, "disagree": 0, "too_close_to_tell": 3}, "mean_difference": 0.4, "mean_absolute_difference_as_percent_of_the_mean_size": 2.2, "mean_absolute_difference_in_changes_between_members_as_percent_of_their_mean_size": 25.0}, "PBEsol against r²SCAN+rVV10": {"on_each_member's_sign": {"agree": 4, "disagree": 0}, "on_each_pair's_order": {"agree": 3, "disagree": 0, "too_close_to_tell": 3}, "mean_difference": 0.925, "mean_absolute_difference_as_percent_of_the_mean_size": 5.1, "mean_absolute_difference_in_changes_between_members_as_percent_of_their_mean_size": 12.5}, "LDA against r²SCAN+rVV10": {"on_each_member's_sign": {"agree": 4, "disagree": 0}, "on_each_pair's_order": {"agree": 4, "disagree": 0, "too_close_to_tell": 2}, "mean_difference": -0.075, "mean_absolute_difference_as_percent_of_the_mean_size": 0.4, "mean_absolute_difference_in_changes_between_members_as_percent_of_their_mean_size": 12.5}, "HSE06 against r²SCAN+rVV10": {"on_each_member's_sign": {"agree": 4, "disagree": 0}, "on_each_pair's_order": {"agree": 3, "disagree": 0, "too_close_to_tell": 3}, "mean_difference": -0.275, "mean_absolute_difference_as_percent_of_the_mean_size": 1.5, "mean_absolute_difference_in_changes_between_members_as_percent_of_their_mean_size": 29.2}}}]}